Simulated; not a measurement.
{"series": "Permittivity and gap: perovskite SrMO₃, as a (001) film at +1% biaxial strain", "what_changes": "M", "about": "These values are gathered from the members' own records, and the series may have further members that aren't given here. A pair of members is compared in the methods that have both. The methods disagree on it if two put it in opposite orders, each by more than any stated margin, and it's otherwise too close to tell if one is within that margin. Signs are counted likewise. A percentage is null where the mean size is within the margin. Agreement between methods doesn't show that they're right.", "quantities": [{"quantity": "1000 over the static permittivity normal to the film", "methods_and_checks": [{"for": ["Hf", "Sn", "Zr"], "about": "DFT in VASP at 0 K, in small ordered cells, from structures that the learned potential PET-MAD proposed. Each functional has its own relaxations. A ferroelectric cell's permittivity is that of one frozen domain. So a dopant or strain that makes it more polar can lower it here, and yet raise it at room temperature, by bringing the Curie point nearer. No such permittivity has a check against measurements. Of the checks against measurements that bear on such cells, r²SCAN+rVV10 passed 2 and missed 1, as the members' records say."}, {"for": ["Ti"], "about": "DFT in VASP at 0 K, in small ordered cells, from structures that the learned potential PET-MAD proposed. Each functional has its own relaxations. A ferroelectric cell's permittivity is that of one frozen domain. So a dopant or strain that makes it more polar can lower it here, and yet raise it at room temperature, by bringing the Curie point nearer. No such permittivity has a check against measurements. Of the checks against measurements that bear on such cells, r²SCAN+rVV10 passed 2 and missed 3, as the members' records say. Undoped SrTiO₃ is slightly ferroelectric here in r²SCAN+rVV10 and PBEsol, but not in the LDA, so a change that undoes this can raise its permittivity. The real crystal isn't polar even when cold, because of its ions' quantum motion, which is left out here."}], "members": [{"member": "Hf", "r²SCAN+rVV10": 37.4, "PBEsol": 33.8, "LDA": 36.2}, {"member": "Sn", "r²SCAN+rVV10": 63.2, "PBEsol": 57.0, "LDA": 61.0}, {"member": "Ti", "note": "By formal charges, its ions' shifts give a polarisation in µC/cm² of 17.2 in r²SCAN+rVV10, 19.5 in PBEsol and 14.5 in the LDA. Its own record lists a doubt.", "r²SCAN+rVV10": 4.9, "PBEsol": 4.0, "LDA": 5.8}, {"member": "Zr", "r²SCAN+rVV10": 29.7, "PBEsol": 27.1, "LDA": 30.2}], "agreement": {"margin": 0.6, "all methods": {"on_each_member's_sign": {"agree": 4, "disagree": 0}, "on_each_pair's_order": {"agree": 6, "disagree": 0}}, "PBEsol against r²SCAN+rVV10": {"on_each_member's_sign": {"agree": 4, "disagree": 0}, "on_each_pair's_order": {"agree": 6, "disagree": 0}, "mean_difference": -3.33, "mean_absolute_difference_as_percent_of_the_mean_size": 9.8, "mean_absolute_difference_in_changes_between_members_as_percent_of_their_mean_size": 9.3}, "LDA against r²SCAN+rVV10": {"on_each_member's_sign": {"agree": 4, "disagree": 0}, "on_each_pair's_order": {"agree": 6, "disagree": 0}, "mean_difference": -0.5, "mean_absolute_difference_as_percent_of_the_mean_size": 3.6, "mean_absolute_difference_in_changes_between_members_as_percent_of_their_mean_size": 6.0}}}, {"quantity": "1000 over the mean static permittivity", "methods_and_checks": [{"for": ["Hf", "Sn", "Zr"], "about": "DFT in VASP at 0 K, in small ordered cells, from structures that the learned potential PET-MAD proposed. Each functional has its own relaxations. A ferroelectric cell's permittivity is that of one frozen domain. So a dopant or strain that makes it more polar can lower it here, and yet raise it at room temperature, by bringing the Curie point nearer. No such permittivity has a check against measurements. Of the checks against measurements that bear on such cells, r²SCAN+rVV10 passed 2 and missed 1, as the members' records say."}, {"for": ["Ti"], "about": "DFT in VASP at 0 K, in small ordered cells, from structures that the learned potential PET-MAD proposed. Each functional has its own relaxations. A ferroelectric cell's permittivity is that of one frozen domain. So a dopant or strain that makes it more polar can lower it here, and yet raise it at room temperature, by bringing the Curie point nearer. No such permittivity has a check against measurements. Of the checks against measurements that bear on such cells, r²SCAN+rVV10 passed 2 and missed 3, as the members' records say. Undoped SrTiO₃ is slightly ferroelectric here in r²SCAN+rVV10 and PBEsol, but not in the LDA, so a change that undoes this can raise its permittivity. The real crystal isn't polar even when cold, because of its ions' quantum motion, which is left out here."}], "members": [{"member": "Hf", "r²SCAN+rVV10": 33.8, "PBEsol": 30.9, "LDA": 33.8}, {"member": "Sn", "r²SCAN+rVV10": 60.4, "PBEsol": 56.6, "LDA": 60.7}, {"member": "Ti", "note": "By formal charges, its ions' shifts give a polarisation in µC/cm² of 17.2 in r²SCAN+rVV10, 19.5 in PBEsol and 14.5 in the LDA. Its own record lists a doubt.", "r²SCAN+rVV10": 6.4, "PBEsol": 5.9, "LDA": 3.9}, {"member": "Zr", "r²SCAN+rVV10": 27.0, "PBEsol": 24.9, "LDA": 28.7}], "agreement": {"margin": 0.6, "all methods": {"on_each_member's_sign": {"agree": 4, "disagree": 0}, "on_each_pair's_order": {"agree": 6, "disagree": 0}}, "PBEsol against r²SCAN+rVV10": {"on_each_member's_sign": {"agree": 4, "disagree": 0}, "on_each_pair's_order": {"agree": 6, "disagree": 0}, "mean_difference": -2.32, "mean_absolute_difference_as_percent_of_the_mean_size": 7.3, "mean_absolute_difference_in_changes_between_members_as_percent_of_their_mean_size": 6.3}, "LDA against r²SCAN+rVV10": {"on_each_member's_sign": {"agree": 4, "disagree": 0}, "on_each_pair's_order": {"agree": 6, "disagree": 0}, "mean_difference": -0.125, "mean_absolute_difference_as_percent_of_the_mean_size": 3.5, "mean_absolute_difference_in_changes_between_members_as_percent_of_their_mean_size": 7.6}}}, {"quantity": "the permittivity between fields of ±1 MV/cm normal to the film", "methods_and_checks": [{"for": ["Hf", "Sn", "Zr"], "about": "DFT in VASP at 0 K, in small ordered cells, from structures that the learned potential PET-MAD proposed. Each functional has its own relaxations. For such cells it has no check against measurements."}, {"for": ["Ti"], "about": "DFT in VASP at 0 K, in small ordered cells, from structures that the learned potential PET-MAD proposed. Each functional has its own relaxations. Of the checks against measurements that bear on such cells, r²SCAN+rVV10 passed none and missed 1, as the members' records say."}], "members": [{"member": "Hf", "r²SCAN+rVV10": 26.7, "PBEsol": 29.6, "LDA": 27.6}, {"member": "Sn", "r²SCAN+rVV10": 16.1, "PBEsol": 17.4, "LDA": 16.2}, {"member": "Ti", "note": "Its own record lists a doubt.", "r²SCAN+rVV10": 150.0, "PBEsol": 160.0, "LDA": 139.0}, {"member": "Zr", "r²SCAN+rVV10": 33.6, "PBEsol": 36.8, "LDA": 32.6}], "agreement": {"margin": 4.2, "all methods": {"on_each_member's_sign": {"agree": 4, "disagree": 0}, "on_each_pair's_order": {"agree": 6, "disagree": 0}}, "PBEsol against r²SCAN+rVV10": {"on_each_member's_sign": {"agree": 4, "disagree": 0}, "on_each_pair's_order": {"agree": 6, "disagree": 0}, "mean_difference": 4.35, "mean_absolute_difference_as_percent_of_the_mean_size": 7.7, "mean_absolute_difference_in_changes_between_members_as_percent_of_their_mean_size": 6.5}, "LDA against r²SCAN+rVV10": {"on_each_member's_sign": {"agree": 4, "disagree": 0}, "on_each_pair's_order": {"agree": 6, "disagree": 0}, "mean_difference": -2.75, "mean_absolute_difference_as_percent_of_the_mean_size": 5.7, "mean_absolute_difference_in_changes_between_members_as_percent_of_their_mean_size": 9.0}}}, {"quantity": "the gap, in eV", "methods_and_checks": ["DFT in VASP at 0 K, in small ordered cells, from structures that the learned potential PET-MAD proposed. Each functional has its own relaxations, but for the hybrids and any G₀W₀, which are on the r²SCAN+rVV10 structures. Of the checks against measurements that bear on such cells, HSE06 passed 1 and missed none, as the members' records say."], "members": [{"member": "Hf", "r²SCAN+rVV10": 4.73, "PBEsol": 4.16, "LDA": 4.13, "HSE06": 5.82, "dielectric-dependent hybrid": 6.34}, {"member": "Sn", "r²SCAN+rVV10": 2.54, "PBEsol": 1.9, "LDA": 2.16, "HSE06": 3.49, "dielectric-dependent hybrid": 3.97}, {"member": "Ti", "note": "Its own record lists a doubt.", "r²SCAN+rVV10": 2.5, "PBEsol": 2.17, "LDA": 2.09, "HSE06": 3.62, "dielectric-dependent hybrid": 3.59}, {"member": "Zr", "r²SCAN+rVV10": 4.27, "PBEsol": 3.73, "LDA": 3.77, "HSE06": 5.33, "dielectric-dependent hybrid": 5.75}], "agreement": {"margin": 0.02, "all methods": {"on_each_member's_sign": {"agree": 4, "disagree": 0}, "on_each_pair's_order": {"agree": 5, "disagree": 1}}, "PBEsol against r²SCAN+rVV10": {"on_each_member's_sign": {"agree": 4, "disagree": 0}, "on_each_pair's_order": {"agree": 5, "disagree": 1}, "mean_difference": -0.52, "mean_absolute_difference_as_percent_of_the_mean_size": 14.8, "mean_absolute_difference_in_changes_between_members_as_percent_of_their_mean_size": 11.4}, "LDA against r²SCAN+rVV10": {"on_each_member's_sign": {"agree": 4, "disagree": 0}, "on_each_pair's_order": {"agree": 6, "disagree": 0}, "mean_difference": -0.473, "mean_absolute_difference_as_percent_of_the_mean_size": 13.5, "mean_absolute_difference_in_changes_between_members_as_percent_of_their_mean_size": 8.9}, "HSE06 against r²SCAN+rVV10": {"on_each_member's_sign": {"agree": 4, "disagree": 0}, "on_each_pair's_order": {"agree": 5, "disagree": 1}, "mean_difference": 1.06, "mean_absolute_difference_as_percent_of_the_mean_size": 30.1, "mean_absolute_difference_in_changes_between_members_as_percent_of_their_mean_size": 6.4}, "dielectric-dependent hybrid against r²SCAN+rVV10": {"on_each_member's_sign": {"agree": 4, "disagree": 0}, "on_each_pair's_order": {"agree": 6, "disagree": 0}, "mean_difference": 1.4, "mean_absolute_difference_as_percent_of_the_mean_size": 40.0, "mean_absolute_difference_in_changes_between_members_as_percent_of_their_mean_size": 19.1}}}]}